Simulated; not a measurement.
{"formula": "Gd3MgPdCd2Ga2", "space_group": "Amm2", "property": "orbital make-up of the electronic states", "method": {"name": "r²SCAN, with Löwdin's projections of the states", "program": "our DFT code", "known_error": "In our tests on 61 crystals, our DFT code and VASP agreed within 0.05 eV on a centre and 1 point on a share nine times in ten, but another choice of orbitals often changes a share by 10 to 60% of itself, and typically moves a centre by 0.1 eV, or by 0.3 for an early metal's d and 0.7 for a metal's p."}, "notes": ["Our DFT code projects the states on free atoms' orbitals, made orthogonal by Löwdin's method, and our own script averages over energy, so counts and shares are approximate.", "A shell's centre is the mean energy of the middle 80% of its filled states, over all its element's atoms, and its marks are the means around their 10% and 90% points. Its count includes its share of the bonds, so a formally empty shell has one too.", "In our tests against measurement (in arXiv:1505.05245 and arXiv:2007.11150), r²SCAN put the d states of Zn and Cd 1.6 to 3.2 eV too high.", "r²SCAN puts Gd's filled 4f states about 3 eV too high, and its empty ones too low.", "Energies are from the Fermi level, and states are counted down to −12 eV, or −17 for Gd 5d, Cd 4d, Ga 4s and Ga 4p. A shell may have gaps between its marks, so its centre is a mean and needn't be a level. Weight in a distant band can pull a mark far out, and the centre too.", "Densities of states are of both spins, and are converged to about 5%, except beside narrow peaks and in dips. Those at the Fermi level are averaged over about 0.1 eV, so beside a steep edge they take in its tail.", "The rest of the states lies in shells that aren't named, such as most elements' outer s, or in no orbital, as between the atoms. Most metals' empty p shells aren't projected on, so their neighbours' counts and shares take in part of that weight.", "The d shell of Gd is wide enough to take in part of the neighbours' states, so its weight in the filled states and at the Fermi level can be too high.", "These states are calculated without spin–orbit coupling, which would split Gd 4f.", "The remaining notes are on the crystal's structure and ground state.", "r²SCAN can choose the wrong magnetic order in a metal."], "caution": "The crystal's structure or ground state is in some doubt; see the notes after the results.", "values": {"filled_shells": {"Gd 5d": {"electrons_per_atom": 2.2, "centre_eV": -1.8, "lower_mark_eV": -5.5, "upper_mark_eV": -0.2}, "Gd 4f": {"electrons_per_atom": 7.0, "centre_eV": -5.38, "lower_mark_eV": -5.4, "upper_mark_eV": -5.3}, "Pd 4d": {"electrons_per_atom": 9.5, "centre_eV": -3.1, "lower_mark_eV": -3.8, "upper_mark_eV": -2.3}, "Cd 4d": {"electrons_per_atom": 9.9, "centre_eV": -8.92, "lower_mark_eV": -9.1, "upper_mark_eV": -8.7}, "Ga 4s": {"electrons_per_atom": 1.3, "centre_eV": -6.03, "lower_mark_eV": -7.8, "upper_mark_eV": -3.1}, "Ga 4p": {"electrons_per_atom": 2.8, "centre_eV": -1.57, "lower_mark_eV": -4.4, "upper_mark_eV": -0.3}}, "states_at_the_fermi_level_per_eV_per_atom": 0.51, "mean_states_per_eV_per_atom_in_ranges_from_the_fermi_level": {"−1.5 to 0 eV": 0.66, "−0.3 to 0 eV": 0.64, "0 to 0.3 eV": 0.5, "0 to 1.5 eV": 0.49}, "shares_at_the_fermi_level_percent": {"Gd 5d": 51, "Ga 4p": 23, "Gd 4f": 3, "Pd 4d": 2, "Ga 4s": 1, "Cd 4d": 1, "the rest": 20}, "states_at_the_fermi_level_per_eV_per_atom_of_its_element": {"Gd 5d": 0.78, "Gd 4f": 0.043, "Pd 4d": 0.091, "Cd 4d": 0.013, "Ga 4s": 0.014, "Ga 4p": 0.53}}, "structure": {"cell": {"a": 4.382, "b": 12.706, "c": 7.257}, "sites": [["Gd", "2a", 0, 0, 0], ["Gd", "4d", 0, 0.2081, 0.3877], ["Mg", "2b", 0.5, 0, 0.3613], ["Pd", "2a", 0, 0, 0.5888], ["Cd", "4e", 0.5, 0.124, 0.7141], ["Ga", "4e", 0.5, 0.1633, 0.0961]], "relaxed_in": "r²SCAN", "starting_structure": "a calculated one from the Open Quantum Materials Database"}, "ground_state": {"method": "r²SCAN", "program": "our DFT code", "energy_above_hull_meV_per_atom": 0, "magnetic_order": "ferromagnetic", "kind_of_order_is_decided_in_this_method": false}, "notes_on_the_results": {"notes": ["Within 1.5 eV of the Fermi level the density of states, per eV and atom and averaged over about 0.1 eV, is highest (1.37) at the upper end of that range. Within 1.5 eV of the Fermi level it is lowest (0.35) at +0.85 eV.", "The remaining notes are on the crystal's structure and ground state.", "The magnetic order is undecided, since the lowest states are too close to rank with confidence."]}, "run_times": {"this_property": ["Our DFT code, r²SCAN single point with density of states (9 atoms, 288 k-points, 1,815-point k-mesh for the density of states, spin-polarised): 2.7 min on 16 vCPUs (Intel Xeon)."]}}